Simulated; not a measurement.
{"material": "amorphous Ge₄₉Sb₁₅S₃₆", "nominal_atomic_percent": {"Ge": 49.0, "S": 36.0, "Sb": 15.0}, "how_its_cells_were_made": "A learned potential (a NEP) cooled 6 melts of about 100 atoms (starting temperature 1200 K) at 0.7 K/ps, under 0.3 GPa, and another, PET-MAD, annealed them. VASP, in r²SCAN+rVV10 without spin, then relaxed each glass's atoms and volume at 0 K. The melts were cooled under a load, which was chosen to bring six trial glasses near their measured densities. So fast a quench leaves more disorder than a real glass has, and the composition may really crystallise or unmix.", "cell": "Number 2 of 6. One cell's values scatter about the glass's.", "atoms_in_the_cell": {"Ge": 50, "S": 37, "Sb": 16}, "structure": {"method": "A learned potential's quench, last relaxed in r²SCAN+rVV10 by our DFT code.", "cubic_cell_side_angstrom": 13.647, "positions_angstrom": {"Ge": [[2.32, 8.52, 6.54], [13.02, 6.76, 10.69], [4.85, 6.39, 6.21], [1.78, 12.23, 9.55], [10.14, 2.25, 4.4], [4.87, 10.03, 9.69], [9.47, 6.21, 4.77], [1.23, 3.11, 8.38], [7.78, 4.27, 7.57], [11.71, 8.5, 11.81], [8.4, 7.43, 12.18], [11.7, 3.64, 6.81], [8.0, 11.31, 4.5], [0.54, 9.93, 0.46], [3.78, 3.14, 8.56], [5.5, 10.86, 6.23], [11.64, 0.54, 13.13], [6.77, 8.41, 0.02], [4.58, 0.19, 12.56], [6.08, 1.77, 5.8], [1.5, 6.46, 11.79], [2.46, 13.1, 6.71], [6.31, 11.9, 1.64], [5.93, 6.24, 2.84], [4.8, 9.92, 2.43], [3.33, 13.06, 4.44], [10.31, 9.5, 10.05], [2.85, 8.5, 11.71], [13.55, 0.68, 11.55], [12.22, 4.61, 11.56], [9.62, 1.62, 12.28], [2.45, 4.18, 11.48], [0.31, 3.06, 10.74], [12.72, 2.02, 1.09], [1.1, 5.04, 6.77], [13.59, 8.05, 8.49], [10.36, 9.34, 6.01], [7.99, 8.58, 2.24], [10.04, 4.35, 10.48], [8.79, 11.82, 12.35], [7.69, 2.69, 4.11], [0.52, 2.05, 4.57], [8.19, 4.98, 12.04], [0.72, 1.26, 6.88], [12.18, 1.24, 3.42], [8.27, 13.48, 1.8], [6.63, 10.83, 13.1], [7.65, 10.34, 7.77], [1.52, 1.55, 0.79], [2.29, 1.18, 3.11]], "S": [[6.31, 5.94, 8.05], [6.45, 3.76, 11.25], [3.86, 10.82, 4.43], [5.02, 8.23, 11.27], [11.09, 4.42, 4.55], [13.27, 8.27, 1.62], [9.37, 11.48, 6.53], [13.24, 12.68, 10.1], [7.6, 4.76, 5.25], [8.5, 6.33, 2.5], [2.44, 7.71, 4.22], [4.95, 1.39, 9.34], [0.86, 11.55, 7.31], [9.8, 11.71, 10.34], [8.75, 13.5, 4.0], [10.29, 1.67, 6.6], [2.69, 9.75, 13.57], [13.04, 6.5, 6.78], [4.29, 12.19, 7.72], [5.53, 13.6, 4.61], [4.63, 8.71, 7.06], [2.42, 9.79, 9.86], [1.75, 0.01, 12.74], [8.27, 8.46, 6.51], [7.83, 0.25, 12.17], [0.44, 11.85, 1.55], [4.28, 3.14, 6.22], [4.57, 13.27, 1.15], [12.86, 10.35, 12.38], [2.8, 6.37, 7.61], [9.94, 2.13, 10.11], [5.28, 6.87, 0.71], [11.66, 9.51, 8.22], [5.13, 11.68, 11.67], [6.23, 8.53, 3.75], [9.5, 9.99, 3.03], [10.3, 7.76, 13.4]], "Sb": [[6.92, 2.25, 1.52], [9.19, 3.59, 0.42], [8.22, 8.03, 9.64], [12.3, 13.17, 7.15], [1.12, 4.59, 4.1], [0.11, 8.49, 4.02], [12.39, 4.66, 0.64], [11.8, 12.39, 4.38], [1.47, 5.7, 0.7], [7.16, 1.58, 8.24], [0.76, 11.38, 3.91], [3.35, 3.44, 0.37], [3.71, 3.47, 3.37], [4.74, 5.14, 10.13], [10.51, 12.12, 0.76], [10.12, 5.48, 8.11]]}}, "density": {"method": "The volume that VASP's r²SCAN+rVV10 gave after the learned potential's quench.", "known_error": "It was about 4% under the measured density in 32 chalcogenide glasses and films.", "g_per_cm3": 4.42}, "thermal_conductivity": {"method": "Calculated by the harmonic theory of Allen and Feldman, in r²SCAN+rVV10 without spin, by our plane-wave PAW DFT code. That relaxed the cell's atoms again at its volume, to 0.003 eV/Å, and found its force constants by perturbation theory, at 300 eV and Γ. They were interpolated to 4×4×4 wavevectors. The long-ranged forces of the Born charges are left out in this cell, and the levels there are smeared by 0.05 eV. A mode's diffusivity sums its couplings to the others by the heat flux, and we gave that sum's delta function a Gaussian's standard deviation of 0.51 meV, which is four spacings of the lower half of the modes. The modes have Bose–Einstein statistics, and the structure is frozen at every temperature. Anharmonicity, the long free paths of sound waves, any electrons' heat and a film's interfaces are left out.", "known_error": "It usually reads low, and it failed its check on changes. For about 35 chalcogenide glasses and films at room temperature, it gave a median of about 0.75 of the measured value, and 0.6 to 1.15 for eight in ten. Most bulk selenides read about 0.7, as did Ge₂Sb₂Te₅, the best-measured film, while one laboratory's films and two Te-rich glasses mostly read high. It followed the changes among bulk Ge–Ga–Se glasses, but among like tellurides it did worse than assuming none. Other temperatures are unchecked, and many such glasses soften or crystallise below 600 K.", "at_300_k_w_per_m_k": 0.218, "along_x_y_and_z_at_300_k_w_per_m_k": [0.219, 0.217, 0.218], "by_temperature_w_per_m_k": {"100 K": 0.186, "150 K": 0.203, "200 K": 0.211, "250 K": 0.216, "300 K": 0.218, "400 K": 0.22, "500 K": 0.222, "600 K": 0.222}, "notes_on_the_results": {"cautions": ["Its response to a field was very uneven, or off by over 10% by the program's estimate, so it was run again without the field."]}}, "run_times": ["r²SCAN+rVV10 relaxation, perturbation theory with a field and Allen–Feldman sums in our DFT code (103 atoms): 650 s on 16 vCPUs (AMD EPYC).", "r²SCAN+rVV10 relaxation, perturbation theory and Allen–Feldman sums in our DFT code (103 atoms): 555 s on 16 vCPUs (AMD EPYC)."]}